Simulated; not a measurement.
{"film": "amorphous Ga–Zn oxide (Ga:Zn = 1:2)", "defect": "an oxygen vacancy", "method": "Plane-wave PAW DFT in VASP 6.6.1, with the potentials In_d, Ga_d_GW, Zn, O and H, at 450 eV, in a periodic amorphous cell of about 72 metal atoms, made self-consistent at the one k-point (¼, ¼, ¼). Each run begins with a rough one in PBEsol, which in a charged cell gives a BRMIX warning, as it starts from neutral atoms. Every run is a single point at a structure that r²SCAN relaxed in our DFT code, in a cell that a learned potential had quenched. A defect's structure is a minimum from a search about one site. It needn't be the lowest there, nor its charge the stable one. The cell has one defect for about 100 O, and a uniform background cancels any charge. Its O are matched to the perfect film's by the least movement, which also names any vacant site, and a distance from the defect is from the nearest of that site and its H. The O K edge is the absorption of X-rays by one O's 1s electron, in the dipole approximation, as the mean of three polarisations. The cell is made self-consistent, without spin, with a whole 1s electron or half of one taken from that O and from the cell, in the meta-GGA r²SCAN or LAK. With that density held, the empty levels are found at four special k-points. A line's energy is its level, plus the cost in total energy of the whole hole in the same functional, plus one constant for each method, which puts crystalline ZnO's highest peak at 537.6 eV, the median of seven published spectra, which span 1.1 eV. Lines are Gaussians, 1 eV wide at half height, and there are no vibrations or excitations of a second electron. Everything is for 528 to 548 eV. The edge is where the cross-section first reaches 0.25 Mb, the mean energy is weighted by it, and a peak is a maximum that stands out by 3% of the highest. An initial-state shift is the depth of r²SCAN's 1s level with no hole, less the mean in the perfect cell. For that, the levels of the half of the atoms that lie furthest from the defect are aligned with the perfect cell's. The O is the hydroxyl's, or at a vacancy the one within 4 Å whose level the vacancy changes most, up or down. It's compared with the O at the same site of the perfect film. A film's spectrum would be the mean over all its O. In, Ga and Zn count as bonded to O within 2.65, 2.35 and 2.5 Å, and to H within 2.45, 2.2 and 2.25, and H to O within 1.3.", "film's_making": "The film is modelled by 7 cubic, periodic and stoichiometric cells of 156 atoms, with no surface and no hydrogen of their own. A learned potential cooled each from a melt, at 30 K/ps from 1,900 to 700 K, at no pressure. Most compositions were cooled more slowly, but those like this one then tend to crystallise. 1 more of this film's cells was dropped for beginning to crystallise. r²SCAN relaxed the cells to zero pressure, though a cube keeps a shear stress of about 1 GPa, and aged them: it put a vacancy (neutral, and +2) or a proton at each O, or a hydride beside each metal atom, relaxed, undid that and relaxed again, and kept any form that was over 0.04 eV lower with no O–O or metal–metal bond. A wider search can still find lower ones. A sputtered or ALD film isn't made so, and its structure may differ.", "known_errors": "At three sites in r²SCAN with a whole hole, a 3×3×3 mesh in place of the four k-points changed the cross-section by 1% on average, and moved the edge and peaks by at most 0.1 eV, though a faint peak can come or go. No larger cell was tried, and no second code has repeated a spectrum.", "lab_check": "Six measured peaks of crystalline β-Ga₂O₃, In₂O₃ and Mg(OH)₂ were compared with our nearest ones. On the scale that we had fixed beforehand, from the highest peaks of ZnO and MgO, r²SCAN's with a whole hole were 1.0 eV off on average, or 30% of the peaks' spacing, which misses our bar of 15%. That matched different peaks of MgO, so after seeing the spectra we set the scale here on ZnO alone. On it the miss is 0.5 eV (15%) with a whole hole in either functional, which is no fresh test. Half a hole does as well on the oxides, but gives no separate first peak in the hydroxide. The heights weren't checked, and we found no measured spectrum of a film like these or of a defect.", "series": "O K edges: oxygen vacancies in amorphous Ga–Zn oxide (Ga:Zn = 1:2)", "cell": {"name": "cell 6, site 99", "atoms_with_no_defect": "Ga24 Zn48 O84", "side_Å": 12.54, "film's_density_g/cm³": 5.14}, "charge": "0", "metals_about_the_vacant_site_in_the_perfect_film": "Ga3Zn", "atoms_within_4_Å_of_the_defect_or_described_below,_by_their_numbers_in_this_cell,_xyz_in_Å": "the vacant site: 0.00 0.00 0.00; Ga 18: 0.11 -1.55 0.08; Ga 14: 1.20 0.55 -1.05; Ga 9: -0.73 0.50 1.86; Zn 65: -1.88 1.01 -1.01; O 126: -2.20 0.92 0.88; O 129: 0.41 1.86 1.81; O 133: 0.68 2.33 -1.22; O 144: -1.51 -2.06 0.97; O 106: -2.09 -0.79 -1.69; O 90: 1.71 -2.17 0.82; O 86: -0.01 -2.59 -1.47; O 95: 1.13 -0.29 -2.74; O 75: 3.00 0.52 -0.56; Ga 20: -0.55 -1.25 -2.78; Zn 24: 0.30 3.34 0.48; O 88: -0.75 -0.45 3.40; Zn 56: -3.36 -1.79 0.30; O 98: -2.14 2.15 -2.47; Zn 37: 3.22 -2.22 -0.44", "O": "atom 126", "is": "the most changed O within 4 Å", "neighbours_(and_how_many_O_each_metal_has)": "Ga at 1.81 Å (3 O), Ga at 1.85 Å (4 O), Zn at 1.92 Å (3 O)", "from_the_defect_Å": 2.54, "in_the_perfect_film": "Ga at 1.82 Å (4 O), Ga at 1.82 Å (4 O), Zn at 1.93 Å (4 O)", "moved_from_there_Å": 0.11, "initial-state_shift_in_r²SCAN_eV": 0.79, "of_which_the_change_from_the_perfect_film_eV": 0.49, "absorption_in_the_perfect_film": {"cross-section_in_Mb_at_every_0.5_eV_from_528_eV": {"r²SCAN, whole hole": "0.00 0.00 0.00 0.00 0.00 0.00 0.00 0.00 0.02 0.08 0.24 0.51 0.80 1.00 1.05 0.99 1.02 1.08 0.98 0.88 0.81 0.75 0.69 0.60 0.53 0.49 0.50 0.51 0.47 0.45 0.44 0.44 0.44 0.42 0.40 0.42 0.40 0.38 0.38 0.38 0.35", "r²SCAN, half a hole": "0.00 0.00 0.00 0.00 0.00 0.00 0.01 0.02 0.06 0.12 0.24 0.38 0.55 0.74 0.86 0.94 1.07 1.10 1.07 1.11 1.13 1.04 0.88 0.76 0.65 0.60 0.62 0.65 0.63 0.59 0.57 0.56 0.52 0.51 0.53 0.50 0.46 0.46 0.46 0.42 0.38", "LAK, whole hole": "0.00 0.00 0.00 0.00 0.00 0.00 0.00 0.01 0.03 0.11 0.29 0.58 0.85 1.02 1.01 0.93 0.98 1.02 0.91 0.83 0.76 0.72 0.66 0.56 0.49 0.45 0.47 0.50 0.47 0.44 0.42 0.42 0.42 0.41 0.41 0.43 0.40 0.36 0.36 0.37 0.34"}, "peaks_in_eV_(and_Mb)": {"r²SCAN, whole hole": "534.9 (1.05), 536.4 (1.08)", "r²SCAN, half a hole": "536.3 (1.11), 537.8 (1.13), 541.5 (0.65)", "LAK, whole hole": "534.7 (1.04), 536.4 (1.03), 541.5 (0.50)"}, "edge_eV": {"r²SCAN, whole hole": 533.03, "r²SCAN, half a hole": 533.03, "LAK, whole hole": 532.91}, "mean_energy_eV": {"r²SCAN, whole hole": 539.13, "r²SCAN, half a hole": 539.57, "LAK, whole hole": 539.07}}, "absorption_with_the_defect": {"cross-section_in_Mb_at_every_0.5_eV_from_528_eV": {"r²SCAN, whole hole": "0.00 0.00 0.00 0.00 0.00 0.00 0.00 0.01 0.11 0.27 0.37 0.49 0.75 1.00 1.02 0.96 0.97 1.04 1.07 0.92 0.72 0.62 0.64 0.61 0.51 0.44 0.41 0.40 0.41 0.45 0.45 0.43 0.43 0.42 0.38 0.40 0.45 0.45 0.44 0.44 0.42", "r²SCAN, half a hole": "0.00 0.00 0.00 0.00 0.00 0.00 0.00 0.05 0.19 0.31 0.34 0.41 0.58 0.77 0.88 0.94 1.01 1.14 1.24 1.19 1.01 0.91 0.85 0.74 0.62 0.56 0.52 0.51 0.54 0.57 0.55 0.53 0.50 0.45 0.46 0.52 0.53 0.51 0.52 0.49 0.44", "LAK, whole hole": "0.00 0.00 0.00 0.00 0.00 0.00 0.00 0.03 0.14 0.29 0.39 0.56 0.87 1.03 0.92 0.87 0.92 1.01 1.01 0.83 0.65 0.61 0.64 0.58 0.48 0.41 0.39 0.38 0.41 0.44 0.43 0.41 0.42 0.42 0.38 0.42 0.46 0.44 0.42 0.43 0.40"}, "peaks_in_eV_(and_Mb)": {"r²SCAN, whole hole": "534.7 (1.04), 536.8 (1.08), 542.8 (0.46), 546.2 (0.46)", "r²SCAN, half a hole": "537.1 (1.25), 542.4 (0.57), 545.8 (0.53)", "LAK, whole hole": "534.5 (1.03), 536.7 (1.03), 539.0 (0.64), 542.6 (0.44), 546.0 (0.46)"}, "edge_eV": {"r²SCAN, whole hole": 532.43, "r²SCAN, half a hole": 532.19, "LAK, whole hole": 532.35}, "mean_energy_eV": {"r²SCAN, whole hole": 539.09, "r²SCAN, half a hole": 539.41, "LAK, whole hole": 539.05}}, "change_from_the_perfect_film_eV": {"edge": {"r²SCAN, whole hole": -0.61, "r²SCAN, half a hole": -0.85, "LAK, whole hole": -0.57}, "mean energy": {"r²SCAN, whole hole": -0.04, "r²SCAN, half a hole": -0.16, "LAK, whole hole": -0.03}}, "run_times": ["r²SCAN ground state, with core levels and field gradients, in VASP, 2 runs (155 to 156 atoms): 317 to 522 s each on 16 vCPUs (AMD EPYC).", "r²SCAN single point with a core hole, and its absorption at that density, in VASP, 2 runs (155 to 156 atoms): 1,618 to 3,400 s each on 16 vCPUs (Intel Xeon).", "r²SCAN single point with half a core hole, and its absorption at that density, in VASP, 2 runs (155 to 156 atoms): 1,484 to 3,309 s each on 16 vCPUs (Intel Xeon).", "LAK single point with a core hole, and its absorption at that density, in VASP, 2 runs (155 to 156 atoms): 1,474 to 2,287 s each on 16 vCPUs (AMD EPYC, Intel Xeon).", "LAK ground state, with core levels and field gradients, in VASP, 2 runs (155 to 156 atoms): 510 to 619 s each on 16 vCPUs (AMD EPYC)."]}